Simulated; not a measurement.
{"formula": "C6H4Br2O", "space_group": "P2_1/c", "property": "electric field gradients and quadrupole couplings", "method": {"name": "r²SCAN+rVV10", "program": "dft", "known_error": "In our tests on 74 crystals, 83 quadrupole couplings of various elements lay typically 10% from the measured ones, and within 25% four times in five, though small ones can be far off."}, "notes": ["The gradients are for atoms at rest. Vzz is the tensor's principal value of largest size. A coupling is the size of eQVzz/h, for the isotope's tabulated quadrupole moment Q (Stone, IAEA, INDC(NDS)-0833, 2021). A site's number counts its element's sites in the structure's order.", "Our tests had no ²H. Where water or a CH₃, NH₃ or NH₄ group turns, a measured coupling is an average, and can be far smaller.", "The remaining notes are on the crystal's structure and ground state.", "In a crystal of molecules, the gap in r²SCAN+rVV10 was typically 35 to 45% narrower than by G₀W₀ in our tests."], "caution": "Some of these results are doubtful; see the notes after them.", "values": {"sites": {"C1": {"Vzz_1e21_V_per_m2": 1.54, "asymmetry": 0.21}, "C2": {"Vzz_1e21_V_per_m2": -3.54, "asymmetry": 0.31}, "C3": {"Vzz_1e21_V_per_m2": -3.37, "asymmetry": 0.57}, "C4": {"Vzz_1e21_V_per_m2": 1.67, "asymmetry": 0.19}, "C5": {"Vzz_1e21_V_per_m2": 1.8, "asymmetry": 0.42}, "C6": {"Vzz_1e21_V_per_m2": -3.35, "asymmetry": 0.51}, "H1": {"Vzz_1e21_V_per_m2": 3.0, "asymmetry": 0.18, "isotope": "2H", "quadrupole_coupling_size_MHz": 0.207, "highest_NQR_line_MHz": 0.164}, "H2": {"Vzz_1e21_V_per_m2": 2.85, "asymmetry": 0.09, "isotope": "2H", "quadrupole_coupling_size_MHz": 0.197, "highest_NQR_line_MHz": 0.152}, "H3": {"Vzz_1e21_V_per_m2": 2.86, "asymmetry": 0.07, "isotope": "2H", "quadrupole_coupling_size_MHz": 0.198, "highest_NQR_line_MHz": 0.152}, "H4": {"Vzz_1e21_V_per_m2": 2.88, "asymmetry": 0.09, "isotope": "2H", "quadrupole_coupling_size_MHz": 0.199, "highest_NQR_line_MHz": 0.153}, "O": {"Vzz_1e21_V_per_m2": 14.6, "asymmetry": 0.83, "isotope": "17O", "quadrupole_coupling_size_MHz": 9.03, "highest_NQR_line_MHz": 2.46}, "Br1": {"Vzz_1e21_V_per_m2": 74.7, "asymmetry": 0.08, "Vzz_axis": "towards a neighbouring C", "isotope": "79Br", "quadrupole_coupling_size_MHz": 557, "highest_NQR_line_MHz": 279}, "Br2": {"Vzz_1e21_V_per_m2": 76.2, "asymmetry": 0.12, "Vzz_axis": "towards a neighbouring C", "isotope": "79Br", "quadrupole_coupling_size_MHz": 568, "highest_NQR_line_MHz": 285}}}, "structure": {"cell": {"a": 11.049, "b": 4.192, "c": 14.47, "beta": 92.24}, "sites": [["C", "4e", 0.1251, 0.0657, 0.101], ["C", "4e", 0.1557, 0.6088, 0.6804], ["C", "4e", 0.2106, 0.0903, 0.0339], ["C", "4e", 0.2688, 0.7523, 0.6934], ["C", "4e", 0.324, 0.5497, 0.5431], ["C", "4e", 0.3507, 0.7186, 0.6239], ["H", "4e", 0.0123, 0.0238, 0.2442], ["H", "4e", 0.0366, 0.1749, 0.0916], ["H", "4e", 0.2906, 0.6135, 0.2558], ["H", "4e", 0.3888, 0.5286, 0.4894], ["O", "4e", 0.0743, 0.6465, 0.7488], ["Br", "4e", 0.1691, 0.184, 0.4232], ["Br", "4e", 0.493, 0.0982, 0.3611]], "relaxed_in": "r²SCAN+rVV10", "starting_structure": "a measured one from the Crystallography Open Database"}, "ground_state": {"method": "r²SCAN+rVV10", "program": "dft", "energy_above_hull_meV_per_atom": 237, "magnetic_order": "none"}, "notes_on_the_results": {"notes": ["By Löwdin's projections, Br1's p orbital along the axis of Vzz holds 1.19 electrons, and the two across it 1.94 each on average; Br2's p orbital along the axis of Vzz holds 1.19 electrons, and the two across it 1.94 each on average. These counts move charge from anions to cations, so they compare only between sites with like neighbours, and to about 0.03 electron. In our tests such counts followed large changes of a gradient, but not always those of about 10%.", "Where the asymmetry is near 1, Vzz's sign and axis say little."]}, "run_times": {"this_property": ["r²SCAN+rVV10 single point with electric field gradients (52 atoms, 60 k-points): 17 s on 16 vCPUs (AMD EPYC).", "r²SCAN+rVV10 single point (52 atoms, 60 k-points): 34 s on 16 vCPUs (AMD EPYC).", "Together these used 14 vCPU-minutes."]}}